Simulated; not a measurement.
{"formula": "CoGa2Br6Cl2", "space_group": "C2/m", "property": "Bader charges", "method": {"name": "r²SCAN+U+rVV10 (U = 2.3 eV on Co), with Bader's analysis of the density", "program": "our DFT code", "known_error": "In our tests on over 100 crystals, our DFT code's and VASP's mean charges of an element differed by 0.01 e in the median, and by about 0.3 e at most, in perchlorates, where our DFT code's match a calculation with all the electrons."}, "notes": ["A Bader charge is not an oxidation state: in a salt it's usually smaller, and in an alloy it also counts how the atoms share the space.", "Our own script averages the atoms' charges, and gives any maximum of the density on a bond between two like atoms of a non-metal or metalloid to those atoms.", "The remaining notes are on the crystal's structure and ground state.", "In our tests on five chlorides and bromides, the gap in r²SCAN with a U was up to 1.5 eV too narrow.", "r²SCAN+U+rVV10 can choose the wrong magnetic order, or give one to a crystal that really has none."], "values": {"mean_charges_e": {"Co": 1.19, "Ga": 1.46, "Br": -0.48, "Cl": -0.61}, "mean_basin_volumes_Å3": {"Co": 11.4, "Ga": 12.3, "Br": 37.0, "Cl": 30.5}}, "structure": {"cell": {"a": 12.12, "b": 8.802, "c": 6.032, "beta": 96.12}, "sites": [["Co", "2a", 0, 0, 0], ["Ga", "4i", 0.1943, 0, 0.6343], ["Br", "4i", 0.3803, 0, 0.7411], ["Br", "8j", 0.0962, 0.2039, 0.7741], ["Cl", "4i", 0.1739, 0, 0.2637]], "relaxed_in": "r²SCAN+U+rVV10 (U = 2.3 eV on Co)", "starting_structure": "a calculated one from the Open Quantum Materials Database"}, "ground_state": {"method": "r²SCAN+U+rVV10", "program": "our DFT code", "energy_above_hull_meV_per_atom": 7, "magnetic_order": "antiferromagnetic"}, "run_times": {"this_property": ["Our DFT code, r²SCAN+U+rVV10 single point with Bader charges (22 atoms, 72 k-points, spin-polarised): 58 s on 16 vCPUs (Intel Xeon)."]}}